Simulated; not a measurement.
{"formula": "Sc2HfInC", "space_group": "P4/mmm", "property": "Bader charges", "method": {"name": "r²SCAN, with Bader's analysis of the density", "program": "our DFT code", "known_error": "In our tests on over 100 crystals, our DFT code's and VASP's mean charges of an element differed by 0.01 e in the median, and by about 0.3 e at most, in perchlorates, where our DFT code's match a calculation with all the electrons."}, "notes": ["A Bader charge is not an oxidation state: in a salt it's usually smaller, and in an alloy it also counts how the atoms share the space.", "Our own script averages the atoms' charges, and gives any maximum of the density on a bond between two like atoms of a non-metal or metalloid to those atoms.", "Electrons between the atoms, as in an electride, count as an atom's unless the density has a maximum there.", "The values leave out spin–orbit coupling."], "values": {"mean_charges_e": {"Sc": 1.52, "Hf": 1.34, "In": -1.99, "C": -2.39}, "mean_basin_volumes_Å3": {"Sc": 11.5, "Hf": 17.1, "In": 35.6, "C": 16.5}}, "structure": {"cell": {"a": 4.523, "c": 4.511}, "sites": [["Sc", "2e", 0, 0.5, 0.5], ["Hf", "1a", 0, 0, 0], ["In", "1c", 0.5, 0.5, 0], ["C", "1b", 0, 0, 0.5]], "relaxed_in": "r²SCAN", "starting_structure": "a calculated one from the Alexandria database"}, "ground_state": {"method": "r²SCAN", "program": "our DFT code", "energy_above_hull_meV_per_atom": 25, "magnetic_order": "none"}, "run_times": {"this_property": ["Our DFT code, r²SCAN single point with Bader charges (5 atoms, 896 k-points): 16 s on 4 vCPUs (AMD EPYC)."]}}